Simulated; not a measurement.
{"formula": "BaAl2GeSi", "space_group": "P3m1", "property": "orbital make-up of the electronic states", "method": {"name": "r²SCAN, with Löwdin's projections of the states", "program": "our DFT code", "known_error": "In our tests on 61 crystals, our DFT code and VASP agreed within 0.05 eV on a centre and 1 point on a share nine times in ten, but another choice of orbitals often changes a share by 10 to 60% of itself, and typically moves a centre by 0.1 eV, or by 0.3 for an early metal's d and 0.7 for a metal's p."}, "notes": ["Our DFT code projects the states on free atoms' orbitals, made orthogonal by Löwdin's method, and our own script averages over energy, so counts and shares are approximate.", "A shell's centre is the mean energy of the middle 80% of its filled states, over all its element's atoms, and its marks are the means around their 10% and 90% points. Its count includes its share of the bonds, so a formally empty shell has one too.", "Energies are from the Fermi level, and states are counted down to −17 eV. A shell may have gaps between its marks, so its centre is a mean and needn't be a level. Weight in a distant band can pull a mark far out, and the centre too.", "Densities of states are of both spins, and are converged to about 5%, except beside narrow peaks and in dips. Those at the Fermi level are averaged over about 0.1 eV, so beside a steep edge they take in its tail.", "The rest of the states lies in shells that aren't named, such as most elements' outer s, or in no orbital, as between the atoms. Most metals' empty p shells aren't projected on, so their neighbours' counts and shares take in part of that weight.", "The empty d shell of Ba is projected on for the shares, and not for the counts.", "The d shell of Ba is wide enough to take in part of the neighbours' states, so its weight at the Fermi level can be too high.", "These states are calculated without spin–orbit coupling, which would split Ba 5p."], "values": {"filled_shells": {"Ba 5p": {"electrons_per_atom": 5.9, "centre_eV": -13.79, "lower_mark_eV": -14.1, "upper_mark_eV": -12.9}, "Al 3p": {"electrons_per_atom": 1.9, "centre_eV": -4.24, "lower_mark_eV": -9.3, "upper_mark_eV": -1.3}, "Ge 4s": {"electrons_per_atom": 1.4, "centre_eV": -8.38, "lower_mark_eV": -10.3, "upper_mark_eV": -3.8}, "Ge 4p": {"electrons_per_atom": 3.5, "centre_eV": -2.5, "lower_mark_eV": -5.8, "upper_mark_eV": -0.8}, "Si 3p": {"electrons_per_atom": 3.5, "centre_eV": -2.56, "lower_mark_eV": -5.7, "upper_mark_eV": -0.8}}, "states_at_the_fermi_level_per_eV_per_atom": 0.092, "mean_states_per_eV_per_atom_in_ranges_from_the_fermi_level": {"−1.5 to 0 eV": 0.41, "−0.3 to 0 eV": 0.089, "0 to 0.3 eV": 0.11, "0 to 1.5 eV": 0.27}, "shares_at_the_fermi_level_percent": {"Ge 4p": 24, "Ba 5d": 23, "Si 3p": 20, "Al 3p": 15, "Ge 4s": 2, "the rest": 17}, "states_at_the_fermi_level_per_eV_per_atom_of_its_element": {"Ba 5d": 0.11, "Al 3p": 0.034, "Ge 4s": 0.008, "Ge 4p": 0.11, "Si 3p": 0.092}}, "structure": {"cell": {"a": 4.261, "c": 7.805}, "sites": [["Ba", "1a", 0, 0, 0], ["Al", "1b", "1/3", "2/3", 0.3781], ["Al", "1c", "2/3", "1/3", 0.6183], ["Ge", "1b", "1/3", "2/3", 0.7153], ["Si", "1c", "2/3", "1/3", 0.2885]], "relaxed_in": "r²SCAN", "starting_structure": "a calculated one from the Open Quantum Materials Database"}, "ground_state": {"method": "r²SCAN", "program": "our DFT code", "energy_above_hull_meV_per_atom": 23, "magnetic_order": "none"}, "notes_on_the_results": {"notes": ["Within 1.5 eV of the Fermi level the density of states, per eV and atom and averaged over about 0.1 eV, is highest (0.69) at −1.20 eV. It stays above half of that from −2.98 to −0.63 eV, which reaches beyond those 1.5 eV. Within 1.5 eV of the Fermi level it is lowest (0.068) at −0.05 eV."]}, "run_times": {"this_property": ["Our DFT code, r²SCAN single point with density of states, 2 runs (5 atoms, 500 k-points, 2,916-point k-mesh for the density of states): 33 to 42 s each on 4 vCPUs (AMD EPYC).", "Of these, the runs added for the analysis of the shells (methods run: r²SCAN) used 2.8 vCPU-minutes.", "Of these, the runs added for the analysis of the Fermi level (methods run: r²SCAN) used 2.2 vCPU-minutes.", "A calculation may also rest on runs that weren't added for it."]}}